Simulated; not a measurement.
{"formula": "CaAu(SeO3)2", "space_group": "C2/c", "property": "refractive index and optical absorption", "method": {"name": "r²SCAN by independent particles, moved to HSE06's gap, without excitons, local fields, phonons or spin–orbit coupling", "program": "dft", "known_error": "We have no test on magnets, and in our tests on 54 other crystals with direct gaps over 1.2 eV, it missed the refractive index measured below the gap by 3% on average."}, "notes": ["The onsets share the error of HSE06's gap. We have no test on such magnets, and in our tests on 44 magnetic insulators of 3d metals HSE06 missed the measured gap by 0.7 eV on average.", "The remaining notes are on the crystal's structure and ground state.", "r²SCAN can choose the wrong magnetic order, or give one to a crystal that really has none."], "caution": "Some of these results are doubtful; see the notes after them.", "values": {"refractive_index_at_long_wavelengths": 1.98, "electronic_permittivity": 3.93, "refractive_index_at_589_nm": 2.16, "refractive_index_at_589_nm_by_polarisation": {"at 22° from a": 1.85, "at 24° from c": 2.06, "along b": 2.51}, "birefringence_at_long_wavelengths": 0.31, "birefringence_at_589_nm": 0.658, "abbe_number": null, "onset_of_direct_absorption_at_1_per_μm_eV": 2.36, "onset_above_band_gap_eV": 0.03, "onset_of_direct_absorption_at_10_per_μm_eV": 2.36, "direct_absorption_at_589_nm_per_μm": 0, "efficiency_of_an_ideal_solar_cell_0.5_μm_thick_by_direct_absorption_percent": 3.8}, "structure": {"cell": {"a": 7.767, "b": 5.279, "c": 14.977, "beta": 87.44}, "sites": [["Ca", "4e", 0, 0.0725, 0.25], ["Au", "4a", 0, 0, 0], ["Se", "8f", 0.134, 0.5024, 0.3916], ["O", "8f", 0.042, 0.2987, 0.0977], ["O", "8f", 0.0313, 0.2101, 0.878], ["O", "8f", 0.2007, 0.4333, 0.2873]], "relaxed_in": "r²SCAN", "starting_structure": "a guess, made by putting other elements into a known structure and scaling its cell"}, "ground_state": {"method": "r²SCAN", "program": "dft", "energy_above_hull_meV_per_atom": 88, "magnetic_order": "antiferromagnetic"}, "notes_on_the_results": {"notes": ["Every transition is moved up by 1.26 eV, which makes the least direct gap 2.36 eV, as in HSE06. The band gap in HSE06 is 2.33 eV, and without phonons nothing is absorbed between the two.", "The transition across r²SCAN's least direct gap is weak: its Kane energy 2|p|²/m is 0.10 eV, as a mean over polarisations. Several states lie at each end, and the Kane energy is summed over those at one end. The first transition at that point whose mean Kane energy is 1 eV or more lies 2.78 eV higher. But absorption is strong just above that gap, so the transition across the least direct gap doesn't describe the edge.", "Some polarisation reaches 1 per μm at 2.36 eV, but from 2.52 to 3.50 eV none does, and only at 4.06 eV do they all. The first polarisation lies along b and the last at 11° from a, 90° apart. In between, the strongest absorption falls back to 0.00 per μm, at 2.62 eV.", "Up to 9 eV, the mean ε₂, smoothed by 0.1 eV, has peaks of 1.6 at 4.6 eV, 2.5 at 5.2 eV and 4.1 at 7.9 eV.", "The mean index doesn't rise from 656 nm to 486, where it is 2.08 and 1.72, so it has no Abbe number.", "Sunlight (AM1.5G) offers 8.5 mA/cm² above the band gap of 2.33 eV, of which a film 500 nm thick on a mirror, with no reflection at its front, absorbs 2.1. With only the radiative loss of a perfect absorber with that gap, a film's efficiency would be 3.8%. That is as uncertain as the absorption near the edge.", "The shift exceeds the gap that it corrects, so the strength of the absorption near the edge is uncertain. Where that absorption is strong, the index is uncertain too, even at long wavelengths. In a magnet one shift for all transitions is crude, and those within an ion's own shell, which colour many such crystals, are missing. Local fields, which are strong in a molecule or a molecular ion, would lower the index most along its bonds, and can halve the birefringence. If p, d or f levels of Au form a band edge, spin–orbit coupling mixes them, which can brighten a weak or forbidden transition, though not one that parity forbids, and can shrink the spread between polarisations.", "A weaker band lies below the main absorption, and the onset at 1 per μm may be either's.", "The remaining notes are on the crystal's structure and ground state.", "Without a U, the gap in r²SCAN of a compound with moments on an open d shell can be several times too narrow."]}, "run_times": {"this_property": ["HSE06 single point with band energies (40 atoms, 18 k-points, bands at 8 k-points, spin-polarised): 99 s on 32 vCPUs (AMD EPYC).", "r²SCAN single point with independent-particle optics (40 atoms, 64 k-points, 341 bands, k·p interpolation between the k-points, spin-polarised): 3.1 min on 16 vCPUs (AMD EPYC).", "r²SCAN single point with independent-particle optics (40 atoms, 64 k-points, 1 k-point for the optics, 72 empty bands, spin-polarised): 2.7 min on 16 vCPUs (AMD EPYC).", "Together these used 2.4 vCPU-hours."]}}